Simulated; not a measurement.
{"formula": "YTe3", "space_group": "Cmcm", "property": "relaxed structure and ground state", "method": {"name": "SCAN", "program": "VASP 6.6.1", "in_general": "The crystal is relaxed with density functional theory in VASP, a plane-wave PAW code, using SCAN, a meta-GGA functional, with spin. DFT starts from a learned potential's guess (PET-MAD or PET-OMat) where that lies near the starting structure, and from the starting structure too where the guess goes far. A few collinear magnetic orders are tried wherever a moment survives, and the relaxation keeps the starting symmetry unless such an order lowers it. All this is at 0 K, for perfectly ordered crystals, without zero-point energy, spin–orbit coupling, a Hubbard U or long-range dispersion forces. VASP gives the energies, forces and stresses, and our own optimiser moves the atoms and the cell, with the stress corrected for the finite cutoff."}, "structure": {"cell": {"a": 4.31, "b": 26.208, "c": 4.312}, "sites": [["Y", "4c", 0, 0.1711, 0.25], ["Te", "4c", 0, 0.2931, 0.25], ["Te", "4c", 0, 0.5747, 0.25], ["Te", "4c", 0, 0.9252, 0.25]], "relaxed_in": "SCAN", "starting_structure": "a calculated one from the Materials Project", "before_relaxation": {"space_group": "Cmcm", "cell": {"a": 4.337, "b": 26.363, "c": 4.338}, "sites": [["Y", "4c", 0, 0.1716, 0.25], ["Te", "4c", 0, 0.2932, 0.25], ["Te", "4c", 0, 0.5756, 0.25], ["Te", "4c", 0, 0.9244, 0.25]]}}, "values": {"volume_Å3_per_atom": 30.44, "density_g_per_cm3": 6.43, "formation_energy_eV_per_atom": -1.045, "band_gap_eV": 0.0, "magnetic_order": "none"}, "notes_on_the_results": {"notes": ["Relaxed YTe₃: space group Cmcm, 8 atoms in the primitive cell, 30.44 Å³ per atom, 6.43 g/cm³", "Neighbours: Y has 9 Te (4 at 3.19, 1 at 3.20 and 4 at 3.32 Å). Te1 has 5 Y (4 at 3.19 and 1 at 3.20 Å). Te2 has 4 Te at 3.05 Å and 2 Y at 3.32 Å. Te3 has 4 Te at 3.05 Å and 2 Y at 3.32 Å.", "The strongest bonds, judged by their lengths, form layers, and the shortest contact between those is Te–Te at 4.47 Å.", "Formation energy: −1.045 eV per atom, from hcp Y (space group P6_3/mmc, ferromagnetic in SCAN, unlike the real metal) and trigonal Te (space group P3_121).", "Magnetism: no moments. No lower state came from starting with parallel spins.", "Band gap (SCAN): none, so it is a metal. The density of states at the Fermi level, averaged over about 0.1 eV, is 0.20 per eV per atom."]}, "run_times": {"this_calculation": ["VASP, SCAN single point, 3 runs (8 atoms, light settings): from 2.3 min (96 k-points) to 5.2 min (96 k-points, spin-polarised) on 4 vCPUs (AMD EPYC), summing to 10 min.", "The learned potential PET-OMat, finite-difference Hessian to precondition DFT's relaxation, 2 runs (8 atoms): 10 s each on 4 vCPUs.", "VASP, SCAN relaxation, 2 runs (8 atoms): 5.4 min (96 k-points, 6 steps) and 9.8 min (196 k-points, 5 steps) on 16 vCPUs.", "VASP, SCAN single point with band energies (8 atoms, 196 k-points, bands at 114 k-points): 4.0 min on 16 vCPUs (Intel Xeon).", "Together these used 5.8 vCPU-hours."]}}